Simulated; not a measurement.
{"formula": "Hf4NiCuP2", "space_group": "Pm", "property": "orbital make-up of the electronic states", "method": {"name": "r²SCAN, with Löwdin's projections of the states", "program": "our DFT code", "known_error": "In our tests on 61 crystals, our DFT code and VASP agreed within 0.05 eV on a centre and 1 point on a share nine times in ten, but another choice of orbitals often changes a share by 10 to 60% of itself, and typically moves a centre by 0.1 eV, or by 0.3 for an early metal's d and 0.7 for a metal's p."}, "notes": ["Our DFT code projects the states on free atoms' orbitals, made orthogonal by Löwdin's method, and our own script averages over energy, so counts and shares are approximate.", "A shell's centre is the mean energy of the middle 80% of its filled states, over all its element's atoms, and its marks are the means around their 10% and 90% points. Its count includes its share of the bonds, so a formally empty shell has one too.", "Energies are from the Fermi level, and states are counted down to −12 eV, or −17 for Hf 5d and P 3p. A shell may have gaps between its marks, so its centre is a mean and needn't be a level. Weight in a distant band can pull a mark far out, and the centre too.", "Densities of states are of both spins, and are converged to about 5%, except beside narrow peaks and in dips. Those at the Fermi level are averaged over about 0.1 eV, so beside a steep edge they take in its tail.", "The rest of the states lies in shells that aren't named, such as most elements' outer s, or in no orbital, as between the atoms. Most metals' empty p shells aren't projected on, so their neighbours' counts and shares take in part of that weight.", "These states are calculated without spin–orbit coupling, which would split Hf 5d."], "values": {"filled_shells": {"Hf 5d": {"electrons_per_atom": 3.2, "centre_eV": -2.4, "lower_mark_eV": -6.8, "upper_mark_eV": -0.4}, "Ni 3d": {"electrons_per_atom": 8.7, "centre_eV": -2.49, "lower_mark_eV": -3.9, "upper_mark_eV": -1.2}, "Cu 3d": {"electrons_per_atom": 9.6, "centre_eV": -4.01, "lower_mark_eV": -5.1, "upper_mark_eV": -2.8}, "P 3p": {"electrons_per_atom": 3.8, "centre_eV": -4.64, "lower_mark_eV": -6.7, "upper_mark_eV": -1.7}}, "states_at_the_fermi_level_per_eV_per_atom": 0.62, "mean_states_per_eV_per_atom_in_ranges_from_the_fermi_level": {"−1.5 to 0 eV": 0.7, "−0.3 to 0 eV": 0.55, "0 to 0.3 eV": 0.57, "0 to 1.5 eV": 0.42}, "shares_at_the_fermi_level_percent": {"Hf 5d": 71, "Ni 3d": 14, "Cu 3d": 3, "P 3p": 3, "the rest": 9}, "states_at_the_fermi_level_per_eV_per_atom_of_its_element": {"Hf 5d": 0.87, "Ni 3d": 0.67, "Cu 3d": 0.17, "P 3p": 0.075}}, "structure": {"cell": {"a": 5.183, "b": 3.578, "c": 7.451, "beta": 109.71}, "sites": [["Hf", "1a", 0, 0, 0], ["Hf", "1a", 0.4965, 0, 0.4919], ["Hf", "1b", 0.0561, 0.5, 0.6367], ["Hf", "1b", 0.5623, 0.5, 0.1465], ["Ni", "1a", 0.9232, 0, 0.3568], ["Cu", "1b", 0.639, 0.5, 0.7817], ["P", "1a", 0.4143, 0, 0.8597], ["P", "1b", 0.1384, 0.5, 0.2798]], "relaxed_in": "r²SCAN", "starting_structure": "a calculated one from the Open Quantum Materials Database"}, "ground_state": {"method": "r²SCAN", "program": "our DFT code", "energy_above_hull_meV_per_atom": 4, "magnetic_order": "none"}, "notes_on_the_results": {"notes": ["Within 1.5 eV of the Fermi level the density of states, per eV and atom and averaged over about 0.1 eV, is highest (0.95) at −1.00 eV. Within 1.5 eV of the Fermi level it is lowest (0.26) at +1.20 eV."]}, "run_times": {"this_property": ["Our DFT code, r²SCAN single point with density of states (8 atoms, 350 k-points, 2,520-point k-mesh for the density of states): 77 s on 16 vCPUs (AMD EPYC)."]}}